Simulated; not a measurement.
{"material": "amorphous Ge₃₈Se₆₂", "family": "infrared chalcogenide glasses", "design": {"base": "Se", "second": "Ge", "second_percent": 38, "third": null, "third_percent": 0, "fourth": null, "fourth_percent": 0}, "nominal_atomic_percent": {"Ge": 38.0, "Se": 62.0}, "method": "One cell of this glass, which learned potentials quenched from the melt and DFT then relaxed. One cell's values scatter about the glass's. The melts were cooled under a load, which was chosen to bring six trial glasses near their measured densities. So fast a quench leaves more disorder than a real glass has, and the composition may really crystallise or unmix. VASP then calculated the cells in r²SCAN+rVV10 at one k-point, without spin. A learned potential proposes how the ions follow a strain or a field, and directions in which it slides are pinned. That can leave one cell's modulus a fifth too high. The moduli are Voigt's averages, an upper bound. Neighbours are counted within 0.4 Å of the sum of their covalent radii but not across four-membered rings, and their means are over the atoms. The mean bond length averages each kind of bond's median. The formation energy is from the elements' crystals and molecules, with no correction. The electrons' responses are plain r²SCAN's. The spectrum is of independent electrons on a finer mesh, with the empty bands raised by HSE06's shift. Tauc's line is fitted where α is 100,000 to 400,000 per cm. The index is at 1550 nm, from that spectrum alone. The index leaves out the defects' absorption, below the Tauc gap or under 0.25 eV in r²SCAN. A nearly gapless cell's index can be a fifth from the others'.", "check_against_measurements": {"summary": "Against measurements on chalcogenide films and glasses, this method's mean error, and its root-mean-square error in a change, were: density 3% low and 4% (32 cases, and 1 with no value); Young's modulus 14% low and 20% (32 cases); index 7% high and 11% (18 cases); dielectric constant κ 4% high and 24% (8 cases, and 2 with no value); Tauc gap 22% low and 29% (27 cases). Over amorphous materials of all sorts, they were 1% high and 2% for 50 bond lengths, and 1% high and 13% for 53 coordination numbers. Between like materials the Tauc gap did no better than predicting no change. There were too few cases to judge dielectric constant κ. No formation energy or thermal conductivity was compared.", "properties": {"density": {"bar": "met", "least_change_taken_as_resolved": "10%"}, "Young's modulus": {"bar": "missed, with an error in a change of 20%, against a bar of 13% and 44% for predicting no change", "least_change_taken_as_resolved": "22%"}, "refractive index": {"bar": "missed, with an error in a change of 11%, against a bar of 3.5% and 22% for predicting no change", "least_change_taken_as_resolved": "13%"}, "mean bond length": {"bar": "missed, with an error in a change of 2.7% among films, against a bar of 2% and 22% for predicting no change", "least_change_taken_as_resolved": "4%"}, "mean coordination number": {"bar": "missed, with an error in a change of 13% (15% among films), against a bar of 10% and 69% for predicting no change", "least_change_taken_as_resolved": "17%"}}, "failed": {"Tauc gap, between like materials": "an error in a change of 29%, against a bar of 9% and 24% for predicting no change"}}, "atoms_in_the_cell": {"Ge": 38, "Se": 62}, "density_g_per_cm3": 4.406, "youngs_modulus_gpa": 21.111, "mean_coordination": 2.7, "mean_bond_length_angstrom": 2.402, "formation_energy_ev_per_atom": -0.191, "static_dielectric_constant": 10.952, "refractive_index": 2.68, "tauc_gap_ev": 1.398, "bulk_modulus_gpa": 16.221, "shear_modulus_gpa": 8.227, "electronic_dielectric_constant": 6.89, "hse06_gap_between_levels_at_gamma_ev": 1.591, "failures": [], "structure_from_the_learned_potential": {"cubic_cell_side_angstrom": 14.189, "positions_angstrom": {"Ge": [[10.068, 12.709, 9.193], [8.909, 5.109, 10.162], [14.139, 4.058, 13.531], [1.208, 13.219, 4.413], [5.912, 5.54, 1.423], [10.915, 9.955, 6.87], [12.103, 1.232, 14.142], [0.641, 0.432, 12.116], [3.649, 1.949, 5.182], [4.449, 9.433, 10.605], [3.475, 5.3, 13.44], [6.096, 0.25, 5.783], [11.461, 2.535, 5.998], [14.09, 4.535, 7.955], [13.525, 10.248, 13.565], [7.497, 11.263, 11.343], [3.331, 6.119, 9.32], [6.145, 11.859, 3.038], [11.603, 7.659, 9.799], [10.981, 8.067, 0.665], [8.442, 12.027, 5.494], [6.902, 2.938, 13.674], [5.524, 8.221, 4.099], [9.563, 13.115, 13.001], [3.36, 5.535, 4.009], [11.686, 8.54, 3.627], [4.783, 8.484, 7.11], [9.352, 2.824, 9.077], [0.005, 7.358, 1.382], [0.638, 10.477, 3.006], [12.485, 3.142, 2.599], [1.815, 11.801, 11.795], [1.683, 3.608, 10.703], [12.682, 13.16, 7.13], [8.597, 6.094, 13.113], [6.178, 14.006, 0.247], [7.023, 0.618, 10.852], [10.879, 5.949, 7.007]], "Se": [[12.62, 1.182, 11.786], [4.898, 7.188, 0.181], [6.936, 5.739, 11.493], [11.144, 13.262, 0.501], [0.666, 2.493, 8.877], [10.819, 3.018, 0.666], [11.718, 1.05, 7.821], [7.506, 12.002, 13.721], [13.668, 12.544, 2.909], [4.553, 12.966, 1.577], [0.408, 10.01, 11.343], [4.191, 0.734, 7.154], [4.727, 3.565, 0.9], [5.585, 9.619, 2.229], [1.507, 5.341, 0.902], [5.209, 0.772, 12.469], [6.03, 5.839, 3.83], [7.739, 1.262, 1.125], [12.093, 5.155, 9.12], [1.39, 6.451, 7.908], [1.917, 2.393, 12.766], [6.852, 2.294, 9.269], [3.345, 7.944, 5.171], [13.975, 1.472, 1.315], [8.173, 4.882, 0.976], [12.663, 8.63, 7.717], [1.719, 13.635, 10.252], [11.28, 1.403, 3.997], [1.369, 9.56, 0.891], [3.072, 7.584, 11.19], [8.301, 0.14, 6.489], [3.941, 10.273, 8.408], [5.726, 1.791, 4.038], [9.9, 8.606, 5.159], [0.821, 13.185, 6.753], [11.364, 10.087, 1.85], [9.108, 10.546, 8.233], [9.434, 3.749, 6.675], [6.68, 12.74, 9.717], [2.594, 11.289, 4.076], [12.824, 7.69, 13.378], [8.892, 8.346, 13.786], [9.957, 11.318, 11.422], [6.797, 9.045, 10.992], [5.387, 6.548, 8.24], [5.528, 12.133, 5.319], [6.805, 8.907, 5.95], [8.336, 12.494, 2.877], [1.908, 1.185, 3.717], [9.312, 7.091, 8.756], [3.908, 3.963, 10.018], [13.324, 4.117, 5.74], [0.541, 5.48, 11.442], [4.041, 11.076, 12.254], [10.457, 5.169, 12.046], [12.475, 12.114, 9.195], [9.181, 0.944, 11.821], [3.167, 4.13, 5.961], [13.898, 8.815, 4.491], [11.388, 11.901, 5.514], [11.147, 6.511, 2.462], [1.098, 12.972, 13.76]]}}, "structure_relaxed_by_dft": {"cubic_cell_side_angstrom": 14.236, "positions_angstrom": {"Ge": [[10.146, 12.645, 9.492], [8.92, 5.117, 10.098], [0.033, 3.959, 13.66], [1.215, 13.191, 4.495], [6.125, 5.711, 1.371], [11.02, 10.052, 6.77], [12.236, 1.197, 14.207], [0.791, 0.343, 12.245], [3.611, 2.028, 5.222], [4.324, 9.327, 10.252], [3.608, 5.396, 13.49], [6.092, 0.423, 5.933], [11.494, 2.461, 5.998], [14.036, 4.31, 8.003], [13.627, 10.308, 13.6], [7.135, 10.912, 11.462], [3.225, 5.982, 9.285], [6.195, 12.04, 3.22], [10.841, 8.503, 9.66], [11.01, 8.141, 0.585], [8.304, 12.178, 5.788], [6.969, 2.977, 13.729], [5.592, 8.376, 4.059], [9.582, 13.112, 13.133], [3.608, 5.501, 3.748], [11.656, 8.624, 3.592], [4.458, 8.373, 6.991], [9.348, 2.786, 9.143], [14.22, 7.362, 1.369], [0.68, 10.443, 3.072], [12.546, 3.051, 2.645], [1.977, 11.749, 11.846], [1.69, 3.512, 10.777], [12.711, 13.215, 7.269], [8.679, 6.206, 13.021], [6.441, 14.136, 0.435], [7.122, 0.522, 10.954], [11.013, 5.865, 6.999]], "Se": [[12.812, 1.062, 11.867], [5.054, 7.323, 0.107], [6.996, 5.878, 11.445], [11.175, 13.398, 0.61], [0.739, 2.33, 8.956], [11.075, 3.133, 0.564], [11.781, 1.064, 7.886], [7.626, 12.176, 14.097], [13.772, 12.513, 2.931], [4.702, 13.187, 1.727], [0.479, 10.026, 11.385], [4.203, 1.002, 7.285], [4.837, 3.754, 0.991], [5.71, 9.839, 2.259], [1.576, 5.458, 0.912], [5.386, 0.771, 12.684], [6.371, 6.107, 3.754], [7.836, 1.531, 1.303], [12.113, 5.038, 9.097], [1.217, 6.284, 8.008], [2.027, 2.332, 12.874], [6.878, 2.359, 9.515], [3.298, 7.887, 4.832], [14.094, 1.42, 1.385], [8.342, 4.986, 0.851], [12.588, 8.684, 7.82], [1.891, 13.646, 10.369], [11.175, 1.373, 3.966], [1.393, 9.503, 0.961], [3.141, 7.471, 11.151], [8.273, 0.285, 6.692], [3.077, 9.84, 8.221], [5.708, 1.88, 4.108], [9.857, 8.8, 5.094], [0.796, 13.08, 6.823], [11.444, 10.159, 1.782], [9.394, 10.351, 8.465], [9.507, 3.717, 6.689], [6.82, 12.727, 9.824], [2.622, 11.263, 4.176], [12.886, 7.756, 13.365], [8.931, 8.455, 13.752], [10.042, 11.296, 11.657], [6.546, 9.266, 9.557], [5.136, 6.36, 7.955], [5.486, 12.326, 5.498], [6.543, 9.074, 6.101], [8.43, 12.634, 3.294], [1.872, 1.132, 3.825], [9.201, 6.918, 8.452], [3.918, 3.898, 10.116], [13.475, 3.851, 5.72], [0.472, 5.33, 11.528], [4.188, 10.854, 12.124], [10.544, 5.339, 11.921], [12.614, 12.199, 9.359], [9.257, 0.922, 11.981], [2.979, 4.258, 5.719], [13.849, 8.824, 4.526], [11.335, 12.124, 5.599], [11.094, 6.607, 2.43], [1.294, 12.901, 13.856]]}}, "run_times": ["melt and quench on a learned NEP in LAMMPS, and an anneal on PET-MAD-S 1.6, 6 runs (100 atoms): 821 to 847 s each on 4 vCPUs (AMD EPYC).", "r²SCAN+rVV10 relaxation in VASP, 6 runs (100 atoms): 348 to 2,432 s each on 16 vCPUs (AMD EPYC, Intel Xeon).", "r²SCAN response to a field in VASP, 4 runs (100 atoms): 1,150 to 2,732 s each on 16 vCPUs (AMD EPYC, Intel Xeon).", "r²SCAN+rVV10 force constants in VASP, 4 runs (100 atoms): 336 to 607 s each on 16 vCPUs (AMD EPYC).", "r²SCAN+rVV10 elastic constants in VASP, 6 runs (100 atoms): 732 to 1,414 s each on 16 vCPUs (AMD EPYC, Intel Xeon).", "HSE06 levels in VASP, 4 runs (100 atoms): 154 to 227 s each on 16 vCPUs (AMD EPYC, Intel Xeon).", "r²SCAN optical spectrum in VASP, 4 runs (100 atoms): 423 to 670 s each on 16 vCPUs (AMD EPYC, Intel Xeon)."]}